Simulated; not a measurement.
{"formula": "Fe2O(PO4)", "space_group": "I4_1/amd", "property": "magnetic ground state among collinear orders", "method": {"name": "r²SCAN", "program": "dft", "known_error": "On insulators without a U in our tests, it told rightly whether a magnet has a net moment or is an antiferromagnet in 124 of 135, missed measured ordered moments by 0.4 μB on average, and gave an order to 9 of 22 that really have none. Its competing phases and elements may have used any of our builds. Put on one zero, their energies agreed within 0.13 meV per atom in nine of ten, but about one magnetic run in fifty ended in another state."}, "notes": ["The moments are spins alone, and a site's is that within a sphere whose radius is about 0.4 of its atom's shortest bond.", "A label such as O1 counts that element's sites, in the structure's order."], "caution": "Some of these results are doubtful; see the notes after them.", "values": {"magnetic_order": "antiferromagnetic", "kind_of_order_is_decided_in_this_method": true, "net_moment_μB_per_formula_unit": 0.0, "site_moments_μB": {"Fe": [3.71, -3.71], "O1": [0.05, -0.05], "O2": [0.08, -0.08]}, "list_of_orders_from_another_structure_or_filling": [{"order": "an order that has the ground state's share of opposed spins among its nearest pairs (spins opposed in none of the Fe–Fe pairs at 2.68 Å and all at 3.66 Å)", "energy_meV_per_magnetic_atom": -83}, {"order": "spins opposed in none of the Fe–Fe pairs at 2.68 Å and half at 3.66 Å", "energy_meV_per_magnetic_atom": -44}, {"order": "spins opposed in half of the Fe–Fe pairs at 2.68 Å and 3/4 at 3.66 Å", "energy_meV_per_magnetic_atom": -16.1}, {"order": "parallel spins", "energy_meV_per_magnetic_atom": 0}, {"order": "spins opposed in all of the Fe–Fe pairs at 2.68 Å and half at 3.66 Å", "energy_meV_per_magnetic_atom": 154}]}, "structure": {"origin_choice": 2, "cell": {"a": 5.347, "c": 12.504}, "sites": [["Fe", "8c", 0, 0, 0], ["P", "4b", 0, 0.25, 0.375], ["O", "4a", 0, 0.75, 0.125], ["O", "16h", 0, 0.0112, 0.3073]], "relaxed_in": "r²SCAN", "starting_structure": "a measured one from the Crystallography Open Database"}, "measured": ["The measured magnetic order is antiferromagnetic, with its two magnetic sublattices in intersecting chains (quoted by Zhang et al., arXiv:2310.13271, 2023).", "A real order can be non-collinear, or repeat over a longer distance than any of the few arrangements that are calculated."], "ground_state": {"method": "r²SCAN", "program": "dft", "energy_above_hull_meV_per_atom": 0}, "notes_on_the_results": {"notes": ["By their coarse meshes of k-points, the list's energies can be several meV off.", "The runs in the list of orders may have had another structure, spin state or filling of the orbitals than the ground state, so their energies needn't measure the coupling of its spins.", "The starting structure has space group C2/c with 16 atoms in the primitive cell.", "An estimate puts this formula's other structure higher. It rests on a stored DFT result in the DFT code's r²SCAN+rVV10, shifted by a fit to the scale of the DFT code's r²SCAN. Only the shift depends on a structure that a learned potential relaxed.", "Spins are parallel out to 2.67 Å, and opposed in all of the Fe–Fe pairs at 3.65 Å and in all at 5.26 Å. The spins form alternating (001) layers, 3.1 Å apart.", "This is the lowest state found from nine collinear starts and from another calculation's result. The list's distances and energies, per Fe, are from rougher runs with fewer k-points, on the structure to which parallel spins first relaxed. With the two compared states relaxed and with the full k-points, this state lies 85 meV per Fe below parallel spins. The two may differ in their structure, moments or orbitals as well as their order, so that needn't be a coupling of the spins, and the lead may be smaller. The list leaves out further states. In the list, the states at −44, 0 and +154 are metals.", "Parallel spins end 4.5 meV per Fe lower from a later start than from an earlier one, which may come from another structure, other moments or another filling of the orbitals.", "In its magnetic order, a distortion shifts atoms by up to 0.05 Å, which is averaged out in the structure that is given. Before that averaging, Fe has 6 O (1 at 2.03, 2 at 2.04 and 3 at 2.08 Å). Without that distortion it may have no gap.", "Without a U, the gap in r²SCAN of a compound with moments on an open d shell can be several times too narrow.", "The search for the ground state also went on from the structure and moments of another calculation of this crystal, which had ended lower than its usual starts, and whose times aren't counted here. That calculation began from its own structure, in space group I-4m2, which may have been a measured one."]}}